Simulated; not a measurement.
{"formula": "NpPo", "space_group": "R-3m", "property": "Mössbauer parameters", "of": {"nucleus": "237Np"}, "method": {"name": "r²SCAN+rVV10", "program": "dft", "known_error": "In our tests its isomer shifts missed 6 measured ones by 6 mm/s on average, of a range of 92."}, "notes": ["The parameters are for atoms at rest. They are calculated with harder PAW data than usual. Velocities are for the γ ray of 59.54 keV. The coupling is eQVzz, for the ground level's tabulated quadrupole moment Q of +3886 mb (Stone, IAEA, INDC(NDS)-0833, 2021).", "The isomer shift is against NpAl₂, from the density at the nucleus by a straight line that is fitted to the measured shifts of 6 sites. So few sites, of which only one is in a metal, make the known error itself unsure. The one of Np(VI) was missed by 16 mm/s when it was left out of the fit. We haven't compared this nucleus's calculated couplings with measured ones.", "Spin–orbit coupling is left out, which can move the gradients at and beside Np and Po. In our tests it moved some heavy elements' by next to nothing, and Bi's in Bi₂Se₃ by over half.", "The gradients are those of the magnetic state, whose order, uneven filling of the orbitals or slight distortion can give a site a gradient or an asymmetry that the structure's symmetry forbids.", "The remaining notes are on the crystal's structure and ground state.", "Three compounds that might be among its lowest competing phases, Np₅Po₃ (structure by analogy, space group P6_3/mcm, with 16 atoms in its primitive cell), Np₃Po₄ (structure by analogy, space group I-43d, with 14 atoms in its primitive cell) and Np₂Po₃ (structure by analogy, space group I-42d, with 40 atoms in its primitive cell), went uncalculated, so the energy above the hull may be too low.", "Nearly all the compounds of Po from which the hull is built are copies of like elements' compounds, so a missing competing phase is likelier than usual.", "A partly filled 5f shell has several states in r²SCAN, and a calculation can end in one that is up to 0.1 eV per atom above the lowest, with another gap and another ranking of the magnetic orders. In our tests, r²SCAN's volumes for metals with moments on uranium, plutonium or americium ran from 6% too small to 15% too large. An order of the 5f electrons can distort a crystal far more here than it really does: in our tests it strained a cubic one by 3.5%.", "The ground state's moments on neptunium are the spins alone, without the orbital moments that spin–orbit coupling brings. The real moments on neptunium, and their order, may be quite different, and in many such metals they vanish.", "DFT can miss strong correlation in the 5f bands of neptunium, so the real states at the Fermi level may be quite different.", "r²SCAN+rVV10 can give a metal moments that are too large, or that the real one lacks, and can choose the wrong order."], "structure": {"cell": {"a": 4.46, "c": 11.658}, "sites": [["Np", "3a", 0, 0, 0], ["Po", "3b", 0, 0, 0.5]], "relaxed_in": "r²SCAN+rVV10", "starting_structure": "a guess, made by putting other elements into another crystal's structure, with its cell estimated from like compounds, by learned potentials and a fit to DFT's volumes"}, "values": {"sites": {"Np": {"isomer_shift_mm_per_s": 32, "quadrupole_coupling_mm_per_s": null}}}, "ground_state": {"method": "r²SCAN+rVV10", "program": "dft", "energy_above_hull_meV_per_atom": 11, "magnetic_order": "antiferromagnetic"}, "notes_on_the_results": {"notes": ["At Np the calculation gives a quadrupole coupling eQVzz of −6.14 mm/s, from Vzz = −3.14 along c and η = 0, with Vzz in 10²¹ V/m².", "No quadrupole coupling is given as a value, since the f shell may be partly filled, and this calculation can't be relied on for which of its orbitals are filled.", "No hyperfine field is given, since at Np it usually comes mostly from the 5f electrons' orbital moment, which needs spin–orbit coupling.", "The remaining notes are on the crystal's structure and ground state.", "The crystal's relaxation began in space group Fm-3m with 2 atoms in the primitive cell, and didn't keep that symmetry."]}, "run_times": {"this_property": ["r²SCAN+rVV10 single point with electric field gradients, 2 runs (4 atoms, spin-polarised, 800 eV cutoff): 3.0 min (2,916 k-points) and 5.4 min (8,000 k-points) on 16 vCPUs (Intel Xeon)."]}}